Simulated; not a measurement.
{"formula": "BiMg2FeO6", "space_group": "R3", "property": "surface energy and band edges", "of": {"face": "(1 0 -1 4)", "terminations": ["half a plane of O, with 2 O at 0.85 Å, 2 Mg at 1.19 Å, BiFe at 1.63 Å, 2 O at 1.95 Å and 2 O at 2.80 Å beneath it as cut", "half a plane of O, with 2 O at 0.88 Å, BiFe at 1.20 Å, 2 Mg at 1.64 Å, 2 O at 1.98 Å and 2 O at 2.80 Å beneath it as cut"]}, "method": {"name": "r²SCAN+U (U = 2.5 eV on Fe) on a slab", "program": "dft"}, "notes": ["The cut leaves half of one plane on each side, and a face that ends in a whole plane can have very different values.", "The cut breaks 10.0 Mg–O (2.03 to 2.17 Å), 7.5 Fe–O (1.97 to 2.13 Å) and 2.5 Bi–O (2.17 Å) bonds per nm², for the two new faces together.", "The slab's two sides differ, so its energy and stress are their means, and any pair of numbers is in the order of the terminations.", "With a U, the d or f electrons at a face may have several states, and no other was sought.", "The slab is bare and stoichiometric. A learned potential (PET-OMat) chose its cut.", "The values leave out spin–orbit coupling.", "The remaining notes are on the crystal's structure and ground state.", "In our tests on oxides, the gap in r²SCAN with a U missed measured ones by 0.5 eV on average, and was about as often too wide as too narrow.", "r²SCAN+U can choose the wrong magnetic order, or give one to a crystal that really has none."], "caution": "Some of these results are doubtful; see the notes after them.", "values": {"mean_surface_energy_J_per_m2": null, "ionisation_energy_eV": null, "electron_affinity_eV": null}, "structure": {"cell": {"a": 5.235, "c": 14.054}, "sites": [["Bi", "3a", 0, 0, 0], ["Mg", "3a", 0, 0, 0.2082], ["Mg", "3a", 0, 0, 0.7088], ["Fe", "3a", 0, 0, 0.4973], ["O", "9b", 0.0091, 0.6986, 0.1042], ["O", "9b", 0.0391, 0.3707, 0.2687]], "relaxed_in": "r²SCAN+U (U = 2.5 eV on Fe)", "starting_structure": "a calculated one from the Alexandria database", "slab": {"atoms": 60, "thickness_A": 16.7, "surface_cell": {"a": 5.24, "b": 7.65, "gamma": 90.0}}}, "ground_state": {"method": "r²SCAN+U", "program": "dft", "energy_above_hull_meV_per_atom": 21, "magnetic_order": "antiferromagnetic"}, "notes_on_the_results": {"notes": ["As cut, the slab has an electric field inside, from a polar cut or from charge that passes between its sides, and it wasn't relaxed. Another termination of this face needn't have one. Such a field tilts a slab's levels, and makes its energy depend on its thickness. So its figures are unreliable, and none is given as a value."], "on_the_method": {"known_error": "None applies, since it gives no value."}}, "run_times": {"this_property": ["The learned potential PET-OMat, first guess at the structure, which DFT may not use (20 atoms): 10 s on 4 vCPUs (AMD EPYC).", "The learned potential PET-OMat, screening and relaxations of candidate slabs, 6 runs: from 67 s (at most 96 atoms, 1 face) to 6.5 min (at most 200 atoms, 6 faces) on 16 vCPUs, summing to 17 min.", "r²SCAN+U single point, 34 runs (spin-polarised): from 13 s (20 atoms, 66 k-points) to 87 min (100 atoms, 66 k-points, cell with vacuum) on 16 vCPUs, summing to 5.0 h.", "r²SCAN+U single point, 2 runs (160 atoms, 30 k-points, spin-polarised, cell with vacuum): 10 min each on 32 vCPUs (Intel Xeon).", "r²SCAN+U relaxation in a fixed cell, 5 runs (spin-polarised, cell with vacuum): from 86 s (40 atoms, 12 k-points, 6 steps) to 6.5 min (60 atoms, 49 k-points, 6 steps) on 16 vCPUs (Intel Xeon), summing to 20 min.", "r²SCAN+U relaxation in a fixed cell (160 atoms, 16 k-points, spin-polarised, cell with vacuum, 7 steps): 7.5 min on 32 vCPUs (Intel Xeon).", "r²SCAN+U single point with band energies (60 atoms, 110 k-points, bands at 38 k-points, spin-polarised, cell with vacuum): 8.0 min on 16 vCPUs (Intel Xeon).", "r²SCAN+U single point with band energies (20 atoms, 32 k-points, bands at 1 k-point, spin-polarised): 56 s on 4 vCPUs (Intel Xeon).", "r²SCAN+U single point with band energies (160 atoms, 30 k-points, bands at 14 k-points, spin-polarised, cell with vacuum): 12 min on 32 vCPUs (Intel Xeon).", "HSE06 single point with band energies (20 atoms, 32 k-points, bands at 1 k-point, spin-polarised): 58 s on 16 vCPUs (AMD EPYC).", "HSE06 single point, 2 runs (spin-polarised, cell with vacuum): 2.6 min (40 atoms, 16 k-points) and 26 min (100 atoms, 6 k-points) on 16 vCPUs.", "Together these used 121 vCPU-hours.", "These runs were for 9 cuts of its faces together."]}}